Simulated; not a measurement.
{"material": "amorphous SiO₂/largely crystalline HfO₂ with an oxide layer of 50% Ga and 50% In, at 10.9×10¹⁴ cations/cm²", "family": "thinner and thicker dipole layers between amorphous silica and largely crystalline hafnia", "design": {"dopant": "In", "codopant": "Ga", "share": 50, "cations": 12}, "added_cations_1e14_per_cm2": {"Ga": 5.44, "In": 5.44}, "method": "Learned potentials made this structure. NEP89 quenched the two films, and PET-MAD relaxed them, and then, with every mass set to 25 u, melted the middle of the stack at 5000 K, held it at 3200 K for 4.5 ps, cooled it to 1400 K in 9 ps and then to 100 K, and relaxed it. r²SCAN at 500 eV (PAW, Γ point, dipole correction) then relaxed it for up to 12 steps, towards 0.12 eV/Å. Atoms tagged 0 stayed where the potentials put them, and those tagged 2 moved as one body. The undoped stacks' and crystalline oxides' values were calculated beforehand in the DFT code, with the same PAW files. A threshold shift is the vacuum step of a blank, which is the same stack with a layer of HfO₂, less this stack's. The blank's layer has as many cations as this one. What HSE06 adds to the blank is taken from a blank with eight. No cell was tested for whether bonds still join the silica to the hafnia.", "check_against_measurements": "At this dose the method failed its check. With La, Al and Y, mean shifts from the blank were 0.37 V off, where predicting no shift gives 0.29, though the three came out in the measured order. From the stack with no layer, which wasn't the check's zero, they were 0.20 V off. The measured values were interpolated or scaled from other doses, and the other elements and quantities are unchecked at this one. No measured shift was compared for Ga. No measured shift was compared for In.", "limits": "There is no silicon channel, gate metal or fixed charge, and the layer was put at the interface by hand. The potentials have no explicit long-range electrostatics. PET-MAD's energies favour large dipoles more than r²SCAN's do, so it probably exaggerates differences between layers. The slab's free faces can set its gap. The melt's height is fixed by an assumed volume for each oxide, which the added thickness mostly repeats.", "note": "This is one small glass. Its step scatters from glass to glass by 0.6 to 1.2 V, depending on the layer, so only the mean of many is a prediction. A state's shares are as the DFT code divides it among the atoms, and another division would give other shares.", "zero_of_the_shifts": "The blank only adds HfO₂ to HfO₂, which should shift nothing, yet its vacuum step lies 0.41 ± 0.05 V from that of the stack with no layer, for an unknown cause. So the zero of these shifts is unsure by about that much, and those from the blank were mostly more negative than the measured ones. This layer's mean shift is negative from the blank and positive from the stack with no layer, so the calculation doesn't show which way it moves a threshold.", "threshold_shift_of_all_cells_V": {"mean": -0.045, "standard_error": 0.074, "cells": 126, "mean_from_the_stack_with_no_layer": 0.359}, "r2SCAN": {"vacuum_step_hafnia_less_silica_eV": -1.324, "slab_gap_eV": 3.028, "highest_filled_state_shares": {"Si": 0.02, "O": 0.95, "Hf": 0.02, "In": 0.0, "Ga": 0.0}, "lowest_empty_state_shares": {"Si": 0.04, "O": 0.55, "Hf": 0.02, "In": 0.31, "Ga": 0.09}, "threshold_shift_V": -0.105, "largest_force_left_eV_per_angstrom": 0.046, "dopants": {"Ga": {"effective_coordination_number": 4.01, "oxygen_bond_angstrom": 1.861, "share_of_its_oxygens_on_Si": 0.44, "share_of_its_oxygens_on_Hf": 0.22}, "In": {"effective_coordination_number": 4.84, "oxygen_bond_angstrom": 2.132, "share_of_its_oxygens_on_Si": 0.5, "share_of_its_oxygens_on_Hf": 0.25}}, "Si_O_Si_bridges": 39, "oxygens_on_one_Si": 18, "O_O_bonds": 0}, "structure_from_the_learned_potentials": {"cell_angstrom": [10.5, 10.5, 30.0], "elements": "Si Si O O O Si O Si Si O O Si O O Si O O O O O O Si O O Si Si Si Si O O O Si O O O O Si O Si O O O O O Si O O O Si O O Si O Si O O Si O O O Si O Si O O O O O Si O Si O O O O Hf O Hf O Hf O O Hf O Hf Hf O O Hf O O O Hf O Hf O Hf O O O Hf O Hf O Hf Hf O Hf O O O O O O O O O O O O Hf O O O O Hf Hf O O Hf O O O Hf Hf Hf O Hf O O Hf O O O O In In O O In In O O O O Ga O O O O Ga Ga In Ga O O O In O Ga O O Ga O", "tags": "011011000100011110110110101111011001110111111100100100111010000011000100212111112222122221121212211111221112212111212121221212121222212221112211111111111111111111111111111111", "positions_angstrom": [[5.265, 9.789, 6.242], [7.444, 5.824, 9.212], [1.2, 0.336, 12.428], [4.364, 3.748, 6.647], [8.384, 5.273, 10.384], [1.189, 5.47, 15.149], [2.082, 4.79, 7.298], [4.171, 7.804, 8.256], [0.012, 1.104, 6.969], [5.973, 8.866, 11.474], [4.382, 6.175, 7.975], [0.307, 8.926, 5.978], [2.952, 1.602, 7.452], [0.21, 5.869, 10.998], [0.913, 9.41, 13.155], [7.214, 9.992, 13.626], [9.528, 8.1, 9.812], [5.263, 8.869, 7.62], [7.304, 2.398, 10.275], [9.955, 9.499, 14.031], [6.665, 4.502, 8.768], [5.36, 7.527, 10.784], [1.808, 2.946, 9.156], [0.81, 10.486, 6.081], [2.544, 3.65, 13.355], [8.231, 9.89, 6.215], [0.027, 10.247, 17.419], [10.097, 7.373, 11.237], [2.805, 8.174, 16.93], [1.613, 10.219, 17.77], [0.596, 0.721, 8.467], [9.204, 3.883, 16.114], [4.905, 8.772, 14.704], [3.448, 6.298, 5.606], [4.139, 8.991, 5.316], [0.749, 8.298, 11.967], [2.473, 1.134, 11.774], [7.87, 2.092, 12.847], [2.056, 1.378, 8.785], [2.688, 2.787, 14.745], [8.955, 0.527, 11.108], [10.43, 0.833, 16.189], [6.493, 6.991, 9.78], [6.59, 4.724, 13.038], [8.49, 2.056, 11.333], [3.866, 0.784, 12.48], [1.498, 8.148, 5.187], [10.365, 4.466, 8.774], [9.864, 4.621, 10.328], [6.758, 9.815, 5.556], [2.825, 8.132, 7.397], [6.11, 3.278, 9.668], [8.307, 6.558, 8.067], [2.994, 7.885, 5.79], [4.101, 7.986, 9.854], [2.621, 0.766, 10.174], [5.22, 4.825, 12.218], [8.932, 0.849, 6.606], [2.625, 5.561, 15.988], [9.318, 9.075, 5.288], [3.603, 5.219, 6.867], [0.397, 2.699, 6.859], [4.455, 2.186, 7.254], [5.073, 0.924, 6.417], [5.21, 3.914, 10.859], [9.7, 3.175, 11.083], [5.297, 2.321, 8.653], [10.45, 8.149, 7.396], [1.056, 3.74, 7.968], [4.937, 6.394, 11.836], [9.045, 8.014, 8.226], [8.076, 9.159, 7.648], [2.126, 5.671, 24.753], [5.402, 1.788, 20.617], [9.122, 5.671, 24.75], [9.05, 8.583, 19.439], [9.118, 7.117, 20.886], [3.922, 5.857, 20.672], [8.099, 5.008, 15.79], [7.358, 0.698, 20.688], [9.115, 2.862, 24.809], [2.121, 0.421, 24.759], [0.373, 1.713, 24.387], [0.377, 0.459, 22.804], [9.125, 3.313, 19.517], [9.129, 9.55, 23.29], [9.127, 0.422, 24.761], [0.372, 3.185, 23.001], [3.874, 6.961, 24.386], [7.442, 2.157, 19.297], [5.667, 7.091, 20.75], [5.624, 8.111, 24.813], [7.41, 5.933, 20.678], [5.62, 0.42, 24.746], [2.346, 8.532, 19.066], [7.382, 0.454, 22.803], [2.125, 4.298, 23.282], [5.696, 4.56, 21.147], [2.296, 7.161, 20.744], [2.135, 4.653, 21.17], [5.752, 3.336, 19.336], [5.637, 9.787, 21.177], [9.119, 4.296, 23.284], [7.36, 5.707, 22.804], [0.486, 6.192, 20.707], [3.854, 0.508, 20.734], [9.008, 4.582, 21.147], [5.617, 4.301, 23.286], [2.126, 2.863, 24.81], [7.292, 9.781, 19.222], [2.124, 8.113, 24.812], [3.822, 0.489, 15.995], [1.995, 9.825, 20.897], [9.148, 9.771, 21.144], [7.378, 8.431, 23.001], [0.391, 4.848, 19.254], [5.619, 5.669, 24.764], [9.906, 10.463, 18.916], [3.862, 0.452, 22.798], [6.966, 0.198, 16.135], [5.625, 9.542, 23.283], [5.617, 2.861, 24.81], [3.904, 7.079, 18.902], [3.875, 8.428, 22.993], [7.536, 7.256, 18.899], [3.869, 1.712, 24.38], [1.971, 3.5, 19.367], [3.871, 3.175, 22.985], [9.13, 1.812, 21.06], [7.373, 6.96, 24.388], [0.377, 8.431, 22.991], [0.378, 5.708, 22.799], [7.367, 3.181, 22.991], [0.33, 0.772, 20.654], [0.377, 6.965, 24.382], [2.126, 9.549, 23.284], [3.878, 5.704, 22.802], [5.698, 8.517, 19.305], [0.355, 2.268, 19.298], [4.044, 9.759, 19.14], [7.37, 1.715, 24.382], [9.129, 8.111, 24.813], [2.391, 1.868, 20.566], [7.808, 7.715, 15.558], [0.232, 4.326, 15.814], [5.205, 9.991, 13.057], [1.955, 1.501, 16.282], [9.722, 8.902, 17.001], [5.163, 2.525, 17.596], [7.102, 6.236, 17.053], [8.077, 9.349, 11.816], [8.655, 2.743, 15.049], [8.798, 7.503, 12.183], [2.163, 2.71, 12.094], [5.659, 2.688, 14.991], [3.92, 6.731, 17.004], [0.431, 7.807, 19.205], [5.664, 8.082, 17.227], [3.905, 4.376, 19.278], [1.517, 4.872, 13.652], [9.593, 8.049, 15.31], [7.125, 3.361, 14.071], [4.039, 3.821, 16.125], [5.531, 1.332, 16.262], [2.095, 9.177, 14.206], [0.392, 6.856, 15.058], [3.995, 4.34, 13.15], [8.625, 0.708, 14.655], [9.132, 3.295, 17.562], [3.305, 9.256, 15.55], [5.184, 5.459, 16.703], [2.48, 3.038, 17.484], [6.468, 8.945, 15.738], [7.272, 4.722, 19.029]]}, "structure_after_r2SCAN": {"cell_angstrom": [10.5, 10.5, 30.0], "elements": "Si Si O O O Si O Si Si O O Si O O Si O O O O O O Si O O Si Si Si Si O O O Si O O O O Si O Si O O O O O Si O O O Si O O Si O Si O O Si O O O Si O Si O O O O O Si O Si O O O O Hf O Hf O Hf O O Hf O Hf Hf O O Hf O O O Hf O Hf O Hf O O O Hf O Hf O Hf Hf O Hf O O O O O O O O O O O O Hf O O O O Hf Hf O O Hf O O O Hf Hf Hf O Hf O O Hf O O O O In In O O In In O O O O Ga O O O O Ga Ga In Ga O O O In O Ga O O Ga O", "tags": "011011000100011110110110101111011001110111111100100100111010000011000100212111112222122221121212211111221112212111212121221212121222212221112211111111111111111111111111111111", "positions_angstrom": [[5.265, 9.789, 6.242], [7.459, 5.813, 9.209], [1.289, 0.37, 12.339], [4.364, 3.748, 6.647], [8.403, 5.269, 10.384], [1.322, 5.48, 15.018], [2.082, 4.79, 7.298], [4.171, 7.804, 8.256], [0.012, 1.104, 6.969], [6.047, 8.881, 11.422], [4.382, 6.175, 7.975], [0.307, 8.926, 5.978], [2.952, 1.602, 7.452], [0.255, 5.845, 10.973], [1.019, 9.429, 13.039], [7.327, 9.962, 13.575], [9.525, 8.088, 9.818], [5.263, 8.869, 7.62], [7.382, 2.364, 10.147], [10.06, 9.503, 13.886], [6.665, 4.502, 8.768], [5.394, 7.544, 10.765], [1.802, 2.942, 9.157], [0.81, 10.486, 6.081], [2.634, 3.652, 13.242], [8.231, 9.89, 6.215], [0.136, 10.229, 17.203], [10.18, 7.357, 11.214], [2.936, 8.151, 16.75], [1.732, 10.21, 17.518], [0.596, 0.721, 8.467], [9.364, 3.87, 15.936], [5.02, 8.786, 14.53], [3.448, 6.298, 5.606], [4.139, 8.991, 5.316], [0.862, 8.307, 11.854], [2.565, 1.161, 11.699], [7.828, 2.024, 12.713], [2.056, 1.378, 8.785], [2.775, 2.754, 14.597], [9.013, 0.486, 11.023], [10.521, 0.829, 15.993], [6.516, 6.989, 9.765], [6.69, 4.771, 12.988], [8.53, 2.008, 11.24], [3.969, 0.855, 12.392], [1.498, 8.148, 5.187], [10.365, 4.466, 8.774], [9.879, 4.608, 10.326], [6.758, 9.815, 5.556], [2.825, 8.132, 7.397], [6.15, 3.256, 9.648], [8.307, 6.558, 8.067], [2.994, 7.885, 5.79], [4.117, 7.996, 9.853], [2.696, 0.746, 10.116], [5.308, 4.841, 12.191], [8.932, 0.849, 6.606], [2.772, 5.559, 15.817], [9.318, 9.075, 5.288], [3.603, 5.219, 6.867], [0.397, 2.699, 6.859], [4.455, 2.186, 7.254], [5.073, 0.924, 6.417], [5.289, 3.874, 10.874], [9.723, 3.157, 11.066], [5.297, 2.321, 8.653], [10.45, 8.149, 7.396], [1.056, 3.74, 7.968], [4.98, 6.395, 11.804], [9.045, 8.014, 8.226], [8.076, 9.159, 7.648], [2.26, 5.676, 24.532], [5.532, 1.78, 20.405], [9.256, 5.676, 24.529], [9.19, 8.574, 19.223], [9.254, 7.12, 20.68], [4.06, 5.857, 20.458], [8.272, 5.008, 15.639], [7.498, 0.689, 20.471], [9.249, 2.866, 24.588], [2.255, 0.425, 24.538], [0.507, 1.717, 24.166], [0.511, 0.464, 22.583], [9.266, 3.292, 19.296], [9.263, 9.555, 23.069], [9.261, 0.427, 24.54], [0.506, 3.19, 22.78], [4.008, 6.966, 24.164], [7.571, 2.154, 19.103], [5.81, 7.086, 20.534], [5.758, 8.115, 24.592], [7.556, 5.93, 20.465], [5.754, 0.425, 24.525], [2.48, 8.516, 18.859], [7.516, 0.458, 22.582], [2.259, 4.303, 23.061], [5.842, 4.558, 20.931], [2.43, 7.158, 20.53], [2.262, 4.658, 20.948], [5.891, 3.334, 19.144], [5.771, 9.78, 20.952], [9.254, 4.301, 23.063], [7.494, 5.712, 22.582], [0.616, 6.186, 20.482], [3.994, 0.503, 20.519], [9.148, 4.58, 20.924], [5.751, 4.305, 23.065], [2.26, 2.868, 24.589], [7.43, 9.776, 19.011], [2.258, 8.118, 24.59], [3.968, 0.484, 15.842], [2.13, 9.824, 20.676], [9.284, 9.773, 20.925], [7.513, 8.436, 22.78], [0.519, 4.841, 19.028], [5.753, 5.673, 24.543], [10.056, 10.452, 18.711], [3.996, 0.456, 22.577], [7.108, 0.183, 16.035], [5.759, 9.547, 23.061], [5.751, 2.866, 24.589], [4.043, 7.068, 18.701], [4.009, 8.432, 22.772], [7.678, 7.25, 18.695], [4.003, 1.716, 24.158], [2.108, 3.497, 19.161], [4.005, 3.18, 22.764], [9.273, 1.808, 20.835], [7.507, 6.965, 24.166], [0.511, 8.436, 22.77], [0.513, 5.713, 22.577], [7.501, 3.186, 22.77], [0.473, 0.77, 20.441], [0.511, 6.969, 24.16], [2.26, 9.554, 23.063], [4.012, 5.709, 22.58], [5.834, 8.518, 19.099], [0.503, 2.261, 19.086], [4.172, 9.751, 18.925], [7.504, 1.719, 24.16], [9.263, 8.116, 24.592], [2.539, 1.867, 20.348], [7.92, 7.682, 15.368], [0.394, 4.342, 15.724], [5.338, 10.1, 12.966], [2.077, 1.473, 16.116], [9.823, 8.888, 16.803], [5.286, 2.517, 17.427], [7.231, 6.218, 16.868], [8.173, 9.297, 11.759], [8.87, 2.786, 14.784], [8.932, 7.482, 12.226], [2.257, 2.745, 11.962], [5.806, 2.658, 14.848], [4.072, 6.721, 16.809], [0.566, 7.785, 18.984], [5.792, 8.074, 17.024], [4.045, 4.375, 19.075], [1.601, 4.866, 13.519], [9.69, 8.017, 15.106], [7.254, 3.358, 13.929], [4.177, 3.798, 15.946], [5.668, 1.307, 16.121], [2.206, 9.208, 14.08], [0.532, 6.866, 14.914], [4.094, 4.349, 13.134], [8.737, 0.718, 14.571], [9.243, 3.18, 17.337], [3.439, 9.256, 15.4], [5.327, 5.443, 16.504], [2.624, 3.016, 17.295], [6.608, 8.94, 15.529], [7.416, 4.72, 18.805]]}, "run_times": ["melt and quench of 2 cells with the learned potential PET-MAD, 64 runs (174 atoms): 2,272 to 5,808 s each on 4 vCPUs (AMD EPYC, Intel Xeon).", "r²SCAN relaxation, 127 runs (174 atoms): 98 to 1,355 s each on 16 vCPUs (AMD EPYC, Intel Xeon).", "HSE06 single point, 4 runs (174 atoms): 565 to 763 s each on 16 vCPUs (AMD EPYC)."]}